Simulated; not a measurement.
{"formula": "Sr5Bi3", "space_group": "P6_3/mcm", "property": "core-level shift in X-ray photoemission", "of": {"line": "Sr 3d", "reference": "strontium, in space group 225"}, "method": {"name": "r²SCAN without spin–orbit coupling, with a core electron lifted to the Fermi level on one atom in a supercell of 96 atoms, and the valence electrons relaxed (ΔSCF). Our own script subtracts the reference crystal's result", "program": "VASP 6.6.1", "known_error": "Our only tests on magnets were ten lines of Fe, Co, Ni, NiO, Co₃Sn₂S₂, CuBi₂O₄ and VN (to which r²SCAN gives moments), of which divalent Cu's lay 1.5 eV below the measured one, and the others from 0.7 below to 0.4 above, while in ionic oxides without moments most lines were about 1 eV too high."}, "notes": ["The sites of Sr are numbered as the structure lists them, and a value without a site is the mean over its atoms.", "A positive shift is a higher binding energy than the reference's. The initial-state part is from the level's depth in the ground state, and the screening part is positive where the hole is screened less well than in the reference. Satellites, vibrations and surfaces are left out.", "The level's depth is from the crystal's own cell, and the screening part from two runs of the supercell with the same settings, with the hole and without. There the hole's atom is a species of its own, and the others may have softer PAW files.", "The reference was calculated at its measured structure."], "caution": "The crystal's structure or ground state is in some doubt; see the notes after the results.", "values": {"binding_energy_from_the_fermi_level_eV": 134.12, "binding_energy_shift_eV": -0.08, "initial_state_part_eV": -0.27, "screening_part_eV": 0.19, "binding_energy_from_the_fermi_level_by_site_eV": {"Sr1": 134.17, "Sr2": 134.09}, "binding_energy_shift_by_site_eV": {"Sr1": -0.03, "Sr2": -0.11}, "initial_state_part_by_site_eV": {"Sr1": -0.22, "Sr2": -0.3}, "screening_part_by_site_eV": {"Sr1": 0.19, "Sr2": 0.19}, "counted_from": "the Fermi level", "reference_counted_from": "the Fermi level"}, "structure": {"cell": {"a": 9.672, "c": 7.479}, "sites": [["Sr", "4d", "1/3", "2/3", 0], ["Sr", "6g", 0.2518, 0, 0.25], ["Bi", "6g", 0.6097, 0, 0.25]], "relaxed_in": "r²SCAN+rVV10", "starting_structure": "a calculated one from the Materials Project"}, "ground_state": {"method": "r²SCAN+rVV10", "program": "our DFT code", "energy_above_hull_meV_per_atom": 0, "magnetic_order": "ferromagnetic", "kind_of_order_is_decided_in_this_method": false}, "notes_on_the_results": {"notes": ["The spins were started in the crystal's ferromagnetic order. The reference, strontium, is calculated with no moments allowed, so any shift includes what the moments themselves do. The hole changes its atom's valence moment from 0.0 to 0.4 μB at Sr1. A real line then has satellites, and this is the energy of its best screened part.", "The remaining notes are on the crystal's structure and ground state.", "The magnetic order is undecided, since a rougher run with opposed spins, which are slight within the atomic spheres, ended near or below parallel spins and wasn't followed up. DFT often gives a metal weak moments that the real one lacks, so this one's may not be real."]}, "run_times": {"this_property": ["VASP, r²SCAN ground state with its core levels, 2 runs: 19 s (1 atom, 16×16×16 k-mesh) and 14 min (16 atoms, 175 k-points, spin-polarised) on 16 vCPUs (AMD EPYC).", "VASP, r²SCAN ΔSCF core-level binding energy from a ground state and a core-hole run, 3 runs: from 13 min (27 atoms, 16 k-points) to 2.0 h (96 atoms, 12 k-points, spin-polarised) on 16 vCPUs, summing to 3.7 h.", "Together these used 63 vCPU-hours.", "Its runs, timed or not, include those on its reference."]}}